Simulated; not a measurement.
{"series": "interstitial H in a stack of amorphous HfO₂ on amorphous In₃GaZn₂O₈, by its depth at interface 2, amorphous In₃GaZn₂O₈ over amorphous HfO₂", "what_changes": "its depth, and with it the local bonds and strain, and the potential of any built-in field, which in a glass is an accident of this small cell", "about": "These values are gathered from the members' own records, and the series may have further members that aren't given here. A pair of members is compared in the methods that have both. The methods disagree on it if two put it in opposite orders, each by more than any stated margin, and it's otherwise too close to tell if one is within that margin. Signs are counted likewise. A percentage is null where the mean size is within the margin. Agreement between methods doesn't show that they're right.", "quantities": [{"quantity": "the formation energy of charge −1, in eV, with atoms exchanged with their elements and the Fermi level at the valence edge of amorphous In₃GaZn₂O₈", "methods_and_checks": ["Plane-wave PAW DFT, with waves that fade out about a cutoff of 510 eV and end at 561, the one k-point (¼, ¼, ¼) and 0.01 eV of Gaussian smearing. The meta-GGA r²SCAN and the screened hybrid HSE06 each relaxed all the atoms, at a fixed lattice. Each cell is a periodic stack of 200 to 350 atoms or so, and a charge's images are corrected for in a model of layered dielectrics. Each charge has the lowest form that a search found near that site with the charge kept at the defect. Where a level lies outside the stack's gap, one of its charges is only metastable, and may lie several eV over a form that gives its carrier to the bands. A layer's band edges are calculated apart, in the same functional on a k-mesh, and lined up by the potential at its inner atoms. They are the bulk material's, and lack a thin layer's confinement, though a monolayer's are those of the lone sheet. A crystal's have r²SCAN's shift from spin–orbit coupling, which nothing else has, and a glass's lie in the tails of its bands. Against 10 measured levels of dangling bonds at Si and SiC under SiO₂, HSE06 was 0.58 eV off on average (28% of the gap). That failed our check, as it did no better between like cases than predicting no change. On Si its +1/0 levels were on average 0.31 eV too low (28%), and its 0/−1 levels 0.13 eV too high (12%). On SiC those of a C adatom over a second-layer C, which may not be the measured centre, were 2.01 eV too high (62%). Against 46 measured levels of main-group defects in bulk crystals, placed in the middle of such stacks' channels, HSE06 gave a value for 43, and was 0.13 eV off on average (7% of the gap). That missed our marks, but beat predicting no change between like cases. Against 24 measured levels of transition metals placed likewise, HSE06 was 0.18 eV off on average (13% of the gap). That passed our check. Against 9 measured levels in insulators, which are less surely assigned, HSE06 gave a value for 7, and was 0.54 eV off on average (8% of the insulator's calculated gap), mostly too low. That missed our marks, but beat predicting no change between like cases. Against 36 measured valence offsets at insulators, HSE06 was 0.73 eV off on average (36% of their size), mostly too low. That missed our marks, but beat predicting no change between like cases. HSE06's isotropic hyperfine couplings were a median of 22% from 9 measured ones. That missed our marks, but beat predicting no change between like cases."], "members": [{"member": "5.4 Å into the amorphous HfO₂ from interface 1, amorphous In₃GaZn₂O₈ under amorphous HfO₂ (started beside O254)", "HSE06": 3.86, "HISS": 4.34, "r²SCAN": 3.0}, {"member": "1.3 Å into the amorphous HfO₂ from interface 2, amorphous In₃GaZn₂O₈ over amorphous HfO₂ (started beside O62)", "HSE06": 3.81, "HISS": 4.32, "r²SCAN": 2.92}, {"member": "1.3 Å into the amorphous HfO₂ from interface 2, amorphous In₃GaZn₂O₈ over amorphous HfO₂ (started beside O108)", "HSE06": 4.16, "HISS": 4.73, "r²SCAN": 3.26}, {"member": "0.9 Å into the amorphous In₃GaZn₂O₈ from interface 2, amorphous In₃GaZn₂O₈ over amorphous HfO₂ (started beside O67)", "HSE06": 4.18, "HISS": 4.73, "r²SCAN": 3.25}, {"member": "0.9 Å into the amorphous In₃GaZn₂O₈ from interface 2, amorphous In₃GaZn₂O₈ over amorphous HfO₂ (started beside O186)", "HSE06": 4.18, "HISS": 4.73, "r²SCAN": 3.24}, {"member": "3.6 Å into the amorphous In₃GaZn₂O₈ from interface 2, amorphous In₃GaZn₂O₈ over amorphous HfO₂ (started beside O134)", "HSE06": 3.99, "HISS": 4.6, "r²SCAN": 3.01}, {"member": "4.9 Å into the amorphous In₃GaZn₂O₈ from interface 2, amorphous In₃GaZn₂O₈ over amorphous HfO₂ (started beside O253)", "HSE06": 3.39, "HISS": 3.93, "r²SCAN": 2.42}, {"member": "5.6 Å into the amorphous In₃GaZn₂O₈ from interface 2, amorphous In₃GaZn₂O₈ over amorphous HfO₂ (started beside O231)", "HSE06": 3.9, "HISS": 4.47, "r²SCAN": 2.94}], "agreement": {"margin": 0.05, "all methods": {"on_each_member's_sign": {"agree": 8, "disagree": 0}, "on_each_pair's_order": {"agree": 21, "disagree": 1, "too_close_to_tell": 6}}, "HISS against HSE06": {"on_each_member's_sign": {"agree": 8, "disagree": 0}, "on_each_pair's_order": {"agree": 23, "disagree": 0, "too_close_to_tell": 5}, "mean_difference": 0.548, "mean_absolute_difference_as_percent_of_the_mean_size": 13.9, "mean_absolute_difference_in_changes_between_members_as_percent_of_their_mean_size": 15.5}, "r²SCAN against HSE06": {"on_each_member's_sign": {"agree": 8, "disagree": 0}, "on_each_pair's_order": {"agree": 21, "disagree": 0, "too_close_to_tell": 7}, "mean_difference": -0.929, "mean_absolute_difference_as_percent_of_the_mean_size": 23.6, "mean_absolute_difference_in_changes_between_members_as_percent_of_their_mean_size": 17.1}}}, {"quantity": "the level +1/−1, in eV over the valence edge of amorphous In₃GaZn₂O₈", "methods_and_checks": ["Plane-wave PAW DFT, with waves that fade out about a cutoff of 510 eV and end at 561, the one k-point (¼, ¼, ¼) and 0.01 eV of Gaussian smearing. The meta-GGA r²SCAN and the screened hybrid HSE06 each relaxed all the atoms, at a fixed lattice. Each cell is a periodic stack of 200 to 350 atoms or so, and a charge's images are corrected for in a model of layered dielectrics. Each charge has the lowest form that a search found near that site with the charge kept at the defect. Where a level lies outside the stack's gap, one of its charges is only metastable, and may lie several eV over a form that gives its carrier to the bands. A layer's band edges are calculated apart, in the same functional on a k-mesh, and lined up by the potential at its inner atoms. They are the bulk material's, and lack a thin layer's confinement, though a monolayer's are those of the lone sheet. A crystal's have r²SCAN's shift from spin–orbit coupling, which nothing else has, and a glass's lie in the tails of its bands. Against 10 measured levels of dangling bonds at Si and SiC under SiO₂, HSE06 was 0.58 eV off on average (28% of the gap). That failed our check, as it did no better between like cases than predicting no change. On Si its +1/0 levels were on average 0.31 eV too low (28%), and its 0/−1 levels 0.13 eV too high (12%). On SiC those of a C adatom over a second-layer C, which may not be the measured centre, were 2.01 eV too high (62%). Against 46 measured levels of main-group defects in bulk crystals, placed in the middle of such stacks' channels, HSE06 gave a value for 43, and was 0.13 eV off on average (7% of the gap). That missed our marks, but beat predicting no change between like cases. Against 24 measured levels of transition metals placed likewise, HSE06 was 0.18 eV off on average (13% of the gap). That passed our check. Against 9 measured levels in insulators, which are less surely assigned, HSE06 gave a value for 7, and was 0.54 eV off on average (8% of the insulator's calculated gap), mostly too low. That missed our marks, but beat predicting no change between like cases. Against 36 measured valence offsets at insulators, HSE06 was 0.73 eV off on average (36% of their size), mostly too low. That missed our marks, but beat predicting no change between like cases. HSE06's isotropic hyperfine couplings were a median of 22% from 9 measured ones. That missed our marks, but beat predicting no change between like cases."], "members": [{"member": "in charge +1, 5.6 Å into the amorphous HfO₂ from interface 2, amorphous In₃GaZn₂O₈ over amorphous HfO₂; in charge −1, 5.4 Å into the amorphous HfO₂ from interface 1, amorphous In₃GaZn₂O₈ under amorphous HfO₂ (started beside O254)", "HSE06": 3.41, "HISS": 3.95, "TASK": 2.72, "r²SCAN": 2.51}, {"member": "in charge +1, 2.9 Å into the amorphous HfO₂ from interface 2, amorphous In₃GaZn₂O₈ over amorphous HfO₂; in charge −1, 1.3 Å into the amorphous HfO₂ from interface 2, amorphous In₃GaZn₂O₈ over amorphous HfO₂ (started beside O108)", "HSE06": 3.49, "HISS": 4.08, "TASK": 2.72, "r²SCAN": 2.56}, {"member": "in charge +1, 0.7 Å into the amorphous HfO₂ from interface 2, amorphous In₃GaZn₂O₈ over amorphous HfO₂; in charge −1, 1.3 Å into the amorphous HfO₂ from interface 2, amorphous In₃GaZn₂O₈ over amorphous HfO₂ (started beside O62)", "HSE06": 3.31, "HISS": 3.84, "TASK": 2.6, "r²SCAN": 2.42}, {"member": "in charge +1, 0.8 Å into the amorphous In₃GaZn₂O₈ from interface 2, amorphous In₃GaZn₂O₈ over amorphous HfO₂; in charge −1, 0.9 Å into the amorphous In₃GaZn₂O₈ from interface 2, amorphous In₃GaZn₂O₈ over amorphous HfO₂ (started beside O67)", "HSE06": 3.57, "HISS": 4.11, "TASK": 2.86, "r²SCAN": 2.66}, {"member": "in charge +1, 0.8 Å into the amorphous In₃GaZn₂O₈ from interface 2, amorphous In₃GaZn₂O₈ over amorphous HfO₂; in charge −1, 0.9 Å into the amorphous In₃GaZn₂O₈ from interface 2, amorphous In₃GaZn₂O₈ over amorphous HfO₂ (started beside O186)", "HSE06": 3.57, "HISS": 4.11, "TASK": 2.86, "r²SCAN": 2.66}, {"member": "in charge +1, 3.6 Å into the amorphous In₃GaZn₂O₈ from interface 2, amorphous In₃GaZn₂O₈ over amorphous HfO₂; in charge −1, 3.6 Å into the amorphous In₃GaZn₂O₈ from interface 2, amorphous In₃GaZn₂O₈ over amorphous HfO₂ (started beside O134)", "HSE06": 3.38, "HISS": 3.97, "TASK": 2.5, "r²SCAN": 2.43}, {"member": "in charge +1, 3.6 Å into the amorphous In₃GaZn₂O₈ from interface 2, amorphous In₃GaZn₂O₈ over amorphous HfO₂; in charge −1, 5.6 Å into the amorphous In₃GaZn₂O₈ from interface 2, amorphous In₃GaZn₂O₈ over amorphous HfO₂ (started beside O231)", "HSE06": 3.34, "HISS": 3.91, "TASK": 2.53, "r²SCAN": 2.39}, {"member": "in charge +1, 7.0 Å into the amorphous In₃GaZn₂O₈ from interface 2, amorphous In₃GaZn₂O₈ over amorphous HfO₂; in charge −1, 4.9 Å into the amorphous In₃GaZn₂O₈ from interface 2, amorphous In₃GaZn₂O₈ over amorphous HfO₂ (started beside O253)", "HSE06": 3.15, "HISS": 3.68, "TASK": 2.29, "r²SCAN": 2.22}], "agreement": {"margin": 0.05, "HISS against HSE06": {"on_each_member's_sign": {"agree": 8, "disagree": 0}, "on_each_pair's_order": {"agree": 21, "disagree": 0, "too_close_to_tell": 7}, "mean_difference": 0.554, "mean_absolute_difference_as_percent_of_the_mean_size": 16.3, "mean_absolute_difference_in_changes_between_members_as_percent_of_their_mean_size": 17.2}, "TASK against HSE06": {"on_each_member's_sign": {"agree": 8, "disagree": 0}, "on_each_pair's_order": {"agree": 22, "disagree": 1, "too_close_to_tell": 5}, "mean_difference": -0.767, "mean_absolute_difference_as_percent_of_the_mean_size": 22.6, "mean_absolute_difference_in_changes_between_members_as_percent_of_their_mean_size": 51.7}, "r²SCAN against HSE06": {"on_each_member's_sign": {"agree": 8, "disagree": 0}, "on_each_pair's_order": {"agree": 22, "disagree": 0, "too_close_to_tell": 6}, "mean_difference": -0.921, "mean_absolute_difference_as_percent_of_the_mean_size": 27.1, "mean_absolute_difference_in_changes_between_members_as_percent_of_their_mean_size": 15.9}}}, {"quantity": "the formation energy of charge +1, in eV, with atoms exchanged with their elements and the Fermi level at the valence edge of amorphous In₃GaZn₂O₈", "methods_and_checks": ["Plane-wave PAW DFT, with waves that fade out about a cutoff of 510 eV and end at 561, the one k-point (¼, ¼, ¼) and 0.01 eV of Gaussian smearing. The meta-GGA r²SCAN and the screened hybrid HSE06 each relaxed all the atoms, at a fixed lattice. Each cell is a periodic stack of 200 to 350 atoms or so, and a charge's images are corrected for in a model of layered dielectrics. Each charge has the lowest form that a search found near that site with the charge kept at the defect. Where a level lies outside the stack's gap, one of its charges is only metastable, and may lie several eV over a form that gives its carrier to the bands. A layer's band edges are calculated apart, in the same functional on a k-mesh, and lined up by the potential at its inner atoms. They are the bulk material's, and lack a thin layer's confinement, though a monolayer's are those of the lone sheet. A crystal's have r²SCAN's shift from spin–orbit coupling, which nothing else has, and a glass's lie in the tails of its bands. Against 10 measured levels of dangling bonds at Si and SiC under SiO₂, HSE06 was 0.58 eV off on average (28% of the gap). That failed our check, as it did no better between like cases than predicting no change. On Si its +1/0 levels were on average 0.31 eV too low (28%), and its 0/−1 levels 0.13 eV too high (12%). On SiC those of a C adatom over a second-layer C, which may not be the measured centre, were 2.01 eV too high (62%). Against 46 measured levels of main-group defects in bulk crystals, placed in the middle of such stacks' channels, HSE06 gave a value for 43, and was 0.13 eV off on average (7% of the gap). That missed our marks, but beat predicting no change between like cases. Against 24 measured levels of transition metals placed likewise, HSE06 was 0.18 eV off on average (13% of the gap). That passed our check. Against 9 measured levels in insulators, which are less surely assigned, HSE06 gave a value for 7, and was 0.54 eV off on average (8% of the insulator's calculated gap), mostly too low. That missed our marks, but beat predicting no change between like cases. Against 36 measured valence offsets at insulators, HSE06 was 0.73 eV off on average (36% of their size), mostly too low. That missed our marks, but beat predicting no change between like cases. HSE06's isotropic hyperfine couplings were a median of 22% from 9 measured ones. That missed our marks, but beat predicting no change between like cases."], "members": [{"member": "5.6 Å into the amorphous HfO₂ from interface 2, amorphous In₃GaZn₂O₈ over amorphous HfO₂ (started beside O254)", "HSE06": -2.96, "HISS": -3.56, "r²SCAN": -2.03}, {"member": "2.9 Å into the amorphous HfO₂ from interface 2, amorphous In₃GaZn₂O₈ over amorphous HfO₂ (started beside O108)", "HSE06": -2.83, "HISS": -3.43, "r²SCAN": -1.87}, {"member": "0.7 Å into the amorphous HfO₂ from interface 2, amorphous In₃GaZn₂O₈ over amorphous HfO₂ (started beside O62)", "HSE06": -2.81, "HISS": -3.37, "r²SCAN": -1.92}, {"member": "0.8 Å into the amorphous In₃GaZn₂O₈ from interface 2, amorphous In₃GaZn₂O₈ over amorphous HfO₂ (started beside O67)", "HSE06": -2.96, "HISS": -3.5, "r²SCAN": -2.08}, {"member": "0.8 Å into the amorphous In₃GaZn₂O₈ from interface 2, amorphous In₃GaZn₂O₈ over amorphous HfO₂ (started beside O186)", "HSE06": -2.96, "HISS": -3.49, "r²SCAN": -2.08}, {"member": "3.6 Å into the amorphous In₃GaZn₂O₈ from interface 2, amorphous In₃GaZn₂O₈ over amorphous HfO₂ (started beside O134)", "HSE06": -2.78, "HISS": -3.34, "r²SCAN": -1.85}, {"member": "3.6 Å into the amorphous In₃GaZn₂O₈ from interface 2, amorphous In₃GaZn₂O₈ over amorphous HfO₂ (started beside O231)", "HSE06": -2.78, "HISS": -3.34, "r²SCAN": -1.85}, {"member": "7.0 Å into the amorphous In₃GaZn₂O₈ from interface 2, amorphous In₃GaZn₂O₈ over amorphous HfO₂ (started beside O253)", "HSE06": -2.9, "HISS": -3.43, "r²SCAN": -2.02}], "agreement": {"margin": 0.05, "all methods": {"on_each_member's_sign": {"agree": 8, "disagree": 0}, "on_each_pair's_order": {"agree": 17, "disagree": 0, "too_close_to_tell": 11}}, "HISS against HSE06": {"on_each_member's_sign": {"agree": 8, "disagree": 0}, "on_each_pair's_order": {"agree": 18, "disagree": 0, "too_close_to_tell": 10}, "mean_difference": -0.56, "mean_absolute_difference_as_percent_of_the_mean_size": 19.5, "mean_absolute_difference_in_changes_between_members_as_percent_of_their_mean_size": 33.6}, "r²SCAN against HSE06": {"on_each_member's_sign": {"agree": 8, "disagree": 0}, "on_each_pair's_order": {"agree": 18, "disagree": 0, "too_close_to_tell": 10}, "mean_difference": 0.91, "mean_absolute_difference_as_percent_of_the_mean_size": 31.7, "mean_absolute_difference_in_changes_between_members_as_percent_of_their_mean_size": 37.3}}}]}